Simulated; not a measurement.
{"formula": "AlCrTiO6", "space_group": "P4_2nm", "property": "orbital make-up of the electronic states", "method": {"name": "r²SCAN+U (U = 1 eV on Cr and 1.4 eV on Ti), with Löwdin's projections of the states", "program": "our DFT code", "known_error": "In our tests on eleven compounds of Cr to Ni, VASP's U, which acts on other orbitals than our DFT code's, gave the d states 1 to 9 points more of the valence edge, in one made the lowest empty state another band's, and moved the d states' centre up by up to 0.4 eV and the anion's p down by up to 0.6 in the five where those were compared, while another choice of orbitals often changes a share by 10 to 60% of itself."}, "notes": ["Our DFT code projects the states on free atoms' orbitals, made orthogonal by Löwdin's method, and our own script averages over energy, so counts and shares are approximate.", "A shell's centre is the mean energy of the middle 80% of its filled states, over all its element's atoms, and its marks are the means around their 10% and 90% points. Its count includes its share of the bonds, so a formally empty shell has one too.", "What a shell has below the lowest energy that is counted, as in the 2s bands of N, O and F, is left out, so its count can be short.", "Energies are from the Fermi level, and states are counted down to −12 eV. A shell may have gaps between its marks, so its centre is a mean and needn't be a level. Weight in a distant band can pull a mark far out, and the centre too.", "The U lowers the filled states of the shell that it acts on and raises the empty ones, so these figures depend on its size.", "Densities of states are of both spins, and are converged to about 5%, except beside narrow peaks and in dips. Those at the Fermi level are averaged over about 0.1 eV, so beside a steep edge they take in its tail.", "The rest of the states lies in shells that aren't named, such as most elements' outer s, or in no orbital, as between the atoms. Most metals' empty p shells aren't projected on, so their neighbours' counts and shares take in part of that weight.", "The remaining notes are on the crystal's structure and ground state.", "r²SCAN+U can choose the wrong magnetic order, or give one to a crystal that really has none."], "caution": "The crystal's structure or ground state is in some doubt; see the notes after the results.", "values": {"filled_shells": {"Al 3p": {"electrons_per_atom": 0.6, "centre_eV": -4.81, "lower_mark_eV": -6.2, "upper_mark_eV": -2.3}, "Cr 3d": {"electrons_per_atom": 3.9, "centre_eV": -4.07, "lower_mark_eV": -6.2, "upper_mark_eV": -1.3}, "Ti 3d": {"electrons_per_atom": 1.8, "centre_eV": -3.98, "lower_mark_eV": -6.1, "upper_mark_eV": -1.8}, "O 2p": {"electrons_per_atom": 4.9, "centre_eV": -3.35, "lower_mark_eV": -5.9, "upper_mark_eV": -1.2}}, "states_at_the_fermi_level_per_eV_per_atom": 0.047, "mean_states_per_eV_per_atom_in_ranges_from_the_fermi_level": {"−1.5 to 0 eV": 0.42, "−0.3 to 0 eV": 0.03, "0 to 0.3 eV": 0.27, "0 to 1.5 eV": 0.18}, "shares_at_the_fermi_level_percent": {"Cr 3d": 51, "O 2p": 42, "Ti 3d": 3, "Al 3p": 1, "the rest": 3}, "states_at_the_fermi_level_per_eV_per_atom_of_its_element": {"Al 3p": 0.006, "Cr 3d": 0.21, "Ti 3d": 0.013, "O 2p": 0.03}}, "structure": {"cell": {"a": 4.441, "c": 8.698}, "sites": [["Al", "2a", 0, 0, 0], ["Cr", "2a", 0, 0, 0.3296], ["Ti", "2a", 0, 0, 0.6598], ["O", "4c", 0.1904, 0.1904, 0.17], ["O", "4c", 0.2004, 0.2004, 0.4987], ["O", "4c", 0.2077, 0.2077, 0.84]], "relaxed_in": "r²SCAN+U (U = 1 eV on Cr and 1.4 eV on Ti)", "starting_structure": "a calculated one from the Alexandria database"}, "ground_state": {"method": "r²SCAN+U", "program": "our DFT code", "energy_above_hull_meV_per_atom": 99, "magnetic_order": "ferromagnetic", "kind_of_order_is_decided_in_this_method": false}, "notes_on_the_results": {"notes": ["Within 1.5 eV of the Fermi level the density of states, per eV and atom and averaged over about 0.1 eV, is highest (0.92) at −1.45 eV. Unaveraged, it is under 0.002, as in a gap or a very light band, from about +0.91 to +1.36 eV.", "The remaining notes are on the crystal's structure and ground state.", "The magnetic order is undecided, since the lowest states are too close to rank with confidence.", "The electrons with a U may settle in several states, and this is the lowest that a search found in this cell.", "The crystal comes out as a metal with its U, which suits insulators: a U favours moments, and an order of charges or orbitals that would open a gap can be missed."]}, "run_times": {"this_property": ["Our DFT code, r²SCAN+U single point with density of states (18 atoms, 256 k-points, 1,800-point k-mesh for the density of states, spin-polarised): 1.7 min on 16 vCPUs (AMD EPYC)."]}}